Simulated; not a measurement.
{"property": "capture of carriers at a defect's level", "host": "rhombohedral LaAlO₃", "formula": "LaAlO3", "space_group": "R-3c", "defect": "a vacancy of Al", "symbol": "v_Al", "level": "(0/-1)", "series": ["Capture at the levels of v_Al in rhombohedral LaAlO₃", "Capture at the (0/-1) level of v_Al in rhombohedral LaAlO₃, alone and with a neighbouring defect", "Capture at the (0/-1) level of defects on a site of Al in rhombohedral LaAlO₃", "Capture at the (0/-1) level of a vacancy on a cation's site, in several hosts"], "method": "Every value is calculated by DFT, and not measured, in our plane-wave PAW DFT code. Each is under its method's name: the screened hybrid HSE06; DD-r²SCAN, which is r²SCAN with a share of 1/ε∞ = 0.226 of unscreened exact exchange; the middle-range hybrid HISS; or plain r²SCAN, whose gap is too narrow. The cell has 160 sites, on r²SCAN's lattice, with one mean-value k-point and smooth cutoffs centred on 510 eV (HSE06 and HISS) and 540 eV (DD-r²SCAN and r²SCAN). Each charge's start came from a search of many sites, shapes and spins in r²SCAN and HSE06, on an earlier build. HSE06 relaxed those starts. To find two states that a downhill path joins, one charge's structure is then given the other charge and relaxed. Each method relaxed both states at those spins, and followed each along the line through the minima, with closed shells kept unpolarised. Lower electronic states were searched for at both minima's structures, and not at the other points. The points take a looser SCF tolerance than the default, which moved a test's energy by under 0.2 meV. Where the carrier leaves its orbital on the defect, the difference of the two curves is extended as a straight line. Levels have Kumagai and Oba's correction (Phys. Rev. B 89, 195205), and count from that method's own band edges. The ions beyond the cell are added, as a second vibration that a point charge displaces, to the relaxation energies, Huang–Rhys factors, light, barriers and cross-sections. Cross-sections follow Alkauskas, Yan and Van de Walle (Phys. Rev. B 90, 075202), on each method's anharmonic curves. All take HSE06's electron–phonon coupling with the bands within 26 meV of the edge, uncorrected for the cell's charge, and a point charge's Sommerfeld factor at HSE06's harmonic mean mass. That analysis is by our own code. There is no spin–orbit coupling, dispersion term, vibrational entropy or narrowing of the gap by vibrations.", "lab_check": {"result": "This kind missed most of the marks that were set before it was compared with measurements. Only its levels passed. The figures are HSE06's, mostly for Si, Ge and GaN, and no gate oxide or silicon nitride was checked.", "levels": "Passed in HSE06 and DD-r²SCAN, and missed in the other two. 55 of 57 were found, and missed by 0.13 eV on average (10% of the gap), and by up to 0.67. DD-r²SCAN's missed by 0.13, HISS's by 0.18 and r²SCAN's by 0.28. Differences within a host missed by 0.14 eV, which is 90% of their mean size, though those over 0.2 eV had the right sign in 93% of pairs. The only three in oxides (Ga₂O₃ and ZnO) were all about 0.4 eV too shallow (34 to 71% of their depth). HSE06's gaps of GaN and AlN are 8% too narrow, and the other hybrids' 5 to 16% too wide. Oxides' gaps may be further off.", "relaxation_energies": "Missed. 20 were too large by 0.17 eV on average (53% of the measured mean), as an offset and not a factor, and the other hybrids' were larger still. In GaN about 0.07 eV of that comes from how the measured ones are defined. Changes within a host were good to 28%, and those over 0.1 eV had the right sign in 96% of pairs. Ten phonon energies were 37% too low, largely as they leave out the ions beyond the cell.", "light": "Missed. All 16 energies were too low, by 0.45 eV on average (17%; DD-r²SCAN's missed by 12% and HISS's by 11%) and by up to 1.3 in ZnO, though changes over 0.2 eV within a host all had the right sign. Ten widths in GaN were within 11% on average, but their order was unreliable.", "cross_sections": "Missed badly. 30 of 44 got a value. The 16 that release under three times their relaxation energy were off by a median factor of 10, and by up to 10⁵. The other 14 were off by a median factor of about 6,000, and by up to 10¹⁰ or more, nearly all too low, as were all 7 at attractive centres.", "barriers": "Missed. The cross-sections' own had a value for only 11, which missed by 0.02 eV on average, or as much as their size. Of the 16 classical barriers on the curves, 8 were under 0.1 eV, and the rest were 0.12 to 2.3 eV. So a high barrier or a small cross-section here doesn't show that the real capture is slow."}, "known_error": "A random sample, of 69 levels of 25 defects, was repeated in HSE06 in a cell about twice as large, at one k-point. In gaps over 2 eV the levels moved by 0.3% of the gap on average, the relaxation energies by 1.5% of their mean and the barriers by 5% of theirs. In narrower gaps those were 1.3%, 7% and 27%, the last mostly in a few cases. Cross-sections typically moved under twofold, but at worst by over 10⁵ (in Ge). By the later, fuller set of those repeats, about one in nine distances between the minima, and one in seven Huang–Rhys factors, moved by 10% or more. Searching 26 crossings in all coordinates changed their barriers by about 20% of their mean, and lowered 5 by over 0.1 eV. In a small cell, VASP's HSE06 repeated 172 sums of the two relaxation energies to 0.3% of their mean in the wider gaps, and to 0.5% in the narrower. In one more it ended in another electronic state, and was 55% higher. A barrier that rests on an extended curve is rough. Searching 61 defects again, with three times the random moves, found a lower state at 7 of their 183 stable charges (4%).", "definitions": "Q is the mass-weighted distance along the straight line from the higher charge's minimum (x = 0) to the lower's (x = 1). A charge's relaxation energy is its energy at the other's structure above its own minimum. Its phonon energy is from the cell's curvature along Q about that minimum, and its Huang–Rhys factor counts the phonons in its relaxation. A barrier on the curves is the least classical energy at which the two states meet, with the carrier at its band's edge. Tunnelling or a crossing off the line can make a real activation energy far lower, and a repulsive centre's field adds to it. Marcus's is (released − λ)²/4λ, for the mean relaxation energy λ, where the two are within twofold. A capture is inverted if it releases more than the final charge's relaxation energy. Light's energies are vertical ones, between the level and that band's edge. They're given where they lie in the gap and both charges keep the carrier on the defect, and don't show that it glows. A width is at half height, for a Gaussian. It takes one vibration along the line for all those in the cell, and so is narrower than they would give wherever soft and stiff ones both take part. A cross-section is for direct capture by many phonons alone, into one final structure, and is the coefficient over √(3kT/m), with the density-of-states mass. It leaves out capture through excited or hydrogen-like states, other vibrations, Auger capture and light, so a real one can be far larger. The carrier is taken to be in its band, though many oxides trap holes by themselves. A host's atom between the sites, with an empty site beside it, has sometimes just swung aside by about 1 Å, with its bonds whole. A small v is a vacancy.", "notes_with_values_in_HSE06_unless_they_name_another_method": ["Some of these results are doubtful; see the notes after them."], "band_gap_eV": {"HSE06": 5.47, "DD-r²SCAN": 6.24, "HISS": 6.16, "r²SCAN": 4.39}, "level_above_valence_band_eV": {"HSE06": 1.16, "DD-r²SCAN": 1.6, "HISS": 1.64, "r²SCAN": 0.48}, "distance_between_the_minima_u½Å": {"HSE06": 4.46, "DD-r²SCAN": 4.4, "HISS": 4.52, "r²SCAN": 4.1}, "longest_move_of_an_atom_Å": {"HSE06": 0.51, "DD-r²SCAN": 0.52, "HISS": 0.53, "r²SCAN": 0.46}, "part_of_each_relaxation_energy_from_ions_beyond_the_cell_eV": 0.33, "states": [{"charge": 0, "net_spin_μB": 1, "structure_in_HSE06": "A 6-fold site of Al is empty. Of the host's other atoms, these have drawn together: O–O from 2.68 to 1.30 Å. Of the host's other atoms, these have drawn apart: Al–O from 1.90 to 2.56 Å and Al–O from 1.90 to 2.59 Å.", "relaxation_is_a_rough_one_from_an_extended_curve_in": "HSE06 and r²SCAN", "relaxation_energy_eV": {"HSE06": 1.34, "DD-r²SCAN": 1.39, "HISS": 1.59, "r²SCAN": 0.96}, "phonon_energy_meV": {"HSE06": 21, "DD-r²SCAN": 23, "HISS": 23, "r²SCAN": 19}, "Huang_Rhys_factor": {"HSE06": 51.0, "DD-r²SCAN": 51.0, "HISS": 60.0, "r²SCAN": 38.0}}, {"charge": -1, "net_spin_μB": 0, "structure_in_HSE06": "One O lies between the sites, with 1 O at 1.45 Å and 2 La at 2.30 to 2.38 Å. A 6-fold site of Al is empty, 1.59 Å from the O. A 6-fold site of O is empty, 1.02 Å from the O. The two empty sites are 1.90 Å apart.", "relaxation_energy_eV": {"HSE06": 1.59, "DD-r²SCAN": 1.66, "HISS": 1.75, "r²SCAN": 1.3}, "phonon_energy_meV": {"HSE06": 28, "DD-r²SCAN": 29, "HISS": 30, "r²SCAN": 27}, "Huang_Rhys_factor": {"HSE06": 49.0, "DD-r²SCAN": 50.0, "HISS": 52.0, "r²SCAN": 41.0}}], "electron_capture": {"reaction": "v_Al(0) + e⁻ → v_Al(-1)", "centre": "neutral", "energy_released_eV": {"HSE06": 4.3, "DD-r²SCAN": 4.65, "HISS": 4.52, "r²SCAN": 3.91}, "barrier_on_the_curves_eV": {"DD-r²SCAN": "over 2.5"}, "Marcus's_barrier_eV": {"HSE06": 1.38, "DD-r²SCAN": 1.59, "HISS": 1.21, "r²SCAN": 1.7}, "emitted_light_eV": {"HSE06": 2.71, "DD-r²SCAN": 2.98, "HISS": 2.77, "r²SCAN": 2.61}, "its_width_at_0_K_eV": {"HSE06": 0.51, "DD-r²SCAN": 0.52, "HISS": 0.53, "r²SCAN": 0.49}, "absorbed_light_that_frees_the_carrier_eV": {"DD-r²SCAN": 6.04, "HISS": 6.11}, "direct_multiphonon_cross_section_at_300_K_cm²": {"HSE06": "under 1e-24", "DD-r²SCAN": "under 1e-24", "HISS": "under 1e-24", "r²SCAN": "under 1e-24"}, "in_HSE06": {"coupling_eV_per_u½Å": 0.047, "coupling_taken_at": "v_Al(0)", "Sommerfeld_factor_at_300_K": 1.0}}, "hole_capture": {"reaction": "v_Al(-1) + h⁺ → v_Al(0)", "centre": "attractive", "energy_released_eV": {"HSE06": 1.16, "DD-r²SCAN": 1.6, "HISS": 1.64, "r²SCAN": 0.48}, "barrier_rests_on_an_extended_curve_in": "HSE06, DD-r²SCAN and r²SCAN", "barrier_on_the_curves_eV": {"HSE06": 0.01, "DD-r²SCAN": 0.0, "HISS": 0.0, "r²SCAN": 0.07}, "Marcus's_barrier_eV": {"HSE06": 0.02, "DD-r²SCAN": 0.0, "HISS": 0.0, "r²SCAN": 0.1}, "emitted_light_eV": {"DD-r²SCAN": 0.21}, "absorbed_light_that_frees_the_carrier_eV": {"HSE06": 2.75, "DD-r²SCAN": 3.26, "HISS": 3.39, "r²SCAN": 1.78}, "doubts_on_the_cross_section": "A value over 1.6e-14 cm² passes what s-wave scattering allows at 300 K, so it only shows that the capture is very fast.", "direct_multiphonon_cross_section_at_300_K_cm²": {"HSE06": 6.2e-14, "DD-r²SCAN": 6.8e-14, "HISS": 8.2e-14, "r²SCAN": 5.3e-15}, "its_range_among_the_hybrids_in_decades": 0.1, "in_HSE06": {"coupling_eV_per_u½Å": 0.012, "coupling_taken_at": "v_Al(0)", "Sommerfeld_factor_at_300_K": 7.6, "coefficient_at_300_K_cm³_per_s": 4.5e-07, "cross_section_cm²": {"150 K": 1.4e-13, "450 K": 3.8e-14}, "its_activation_energy_near_300_K_eV": -0.03}}, "agreement_between_methods": {"the_level_lies": {"in the gap's lower half": "HSE06, DD-r²SCAN, HISS and r²SCAN"}, "the_lower_barrier_on_the_curves_is": {"the hole's": "HSE06, DD-r²SCAN, HISS and r²SCAN"}, "the_electron's_capture_is": {"inverted": "HSE06, DD-r²SCAN, HISS and r²SCAN"}, "the_hole's_capture_is": {"not inverted": "HSE06 and r²SCAN", "inverted": "DD-r²SCAN and HISS"}, "range_of_λ_among_the_hybrids_as_percent_of_its_mean": 13}, "atoms_in_HSE06": {"orbital_that_takes_the_carrier": "By Löwdin's projections at x = 0.4 and one k-point, which can make like atoms differ, it has 40% on O1 (mostly p) and 37% on O2 (mostly p), and 2% on the half of the atoms that is furthest from the defect.", "bonds_and_near_distances_that_change_most_Å_from_0_to_-1": ["Al1–O2 2.556 → 2.044", "O4–O2 3.465 → 3.840", "La4–O2 2.922 → 2.565", "La5–O2 3.131 → 2.796", "La2–O1 2.955 → 3.275", "O4–O1 2.854 → 3.160", "La6–O1 3.180 → 3.475", "La7–O1 2.604 → 2.381", "O5–O2 2.608 → 2.816"], "shortest_distances_between_a_vacancy's_neighbours_Å": ["O–O 1.30 → 1.45 (2.68 in the perfect crystal)", "O–O 2.60 → 2.61 (2.68 in the perfect crystal)", "O–O 2.64 → 2.71 (2.70 in the perfect crystal)", "O–O 2.63 → 2.78 (2.68 in the perfect crystal)", "O–O 2.61 → 2.82 (2.70 in the perfect crystal)", "O–O 2.84 → 2.88 (2.70 in the perfect crystal)"], "columns": "atom | place at x = 0, in Å from the defect's middle | move to x = 1, in Å | moments at x = 0 and 1, in μB | Bader charges likewise", "nearest_atoms": ["O1 | 1.37 0.24 -0.59 | 0.19 -0.19 0.32 | 0.43 0.00 | -0.44 -0.70", "O2 | 1.35 -0.51 0.47 | 0.02 -0.32 0.39 | 0.44 0.00 | -0.44 -0.84", "O3 | -1.36 -0.74 1.28 | -0.12 0.03 -0.09 | 0.02 0.00 | -1.49 -1.49", "O4 | -1.33 0.98 -1.15 | 0.03 0.03 -0.04 | 0.01 0.00 | -1.49 -1.49", "O5 | 0.22 1.73 1.20 | -0.03 -0.03 0.02 | 0.00 0.00 | -1.50 -1.50", "O6 | -0.27 -1.74 -1.20 | 0.01 0.01 0.00 | 0.00 0.00 | -1.48 -1.48", "La1 | -2.45 1.43 1.01 | -0.04 0.02 0.00 | 0.00 0.00 | 2.19 2.19", "La2 | -0.04 -0.10 -3.16 | 0.00 0.00 0.04 | 0.00 0.00 | 2.20 2.20", "La3 | -2.58 -1.51 -1.06 | 0.00 0.01 0.02 | 0.00 0.00 | 2.19 2.18", "La4 | -0.04 -3.03 0.96 | 0.00 0.06 -0.01 | 0.00 0.00 | 2.20 2.20", "La5 | -0.06 0.03 3.22 | 0.02 0.00 -0.10 | 0.00 0.00 | 2.19 2.19", "La6 | -0.05 3.05 -1.03 | 0.00 -0.01 0.01 | 0.00 0.00 | 2.19 2.18", "La7 | 2.65 1.66 1.18 | 0.01 -0.06 -0.01 | 0.00 0.00 | 2.19 2.18", "Al1 | 2.82 -1.58 2.27 | -0.05 0.04 -0.10 | 0.00 0.00 | 2.57 2.58", "O7 | 4.00 0.92 -1.02 | 0.12 0.04 -0.09 | 0.03 0.00 | -1.60 -1.60"]}, "curves_in_HSE06": {"columns": "x | Q in u½Å | the cell's energy in eV above its own minimum, of v_Al(0) | of v_Al(-1). Brackets mark a point that the curve leaves out, as one charge's electrons are changing their state there or before it, and a dash one that wasn't obtained.", "points": ["-1.48 | -6.61 | 2.625 | (5.966)", "-1.11 | -4.94 | 1.416 | 4.371", "-0.73 | -3.28 | 0.607 | 3.116", "-0.36 | -1.59 | 0.142 | 2.085", "0.00 | 0.00 | 0.000 | 1.264", "0.20 | 0.89 | 0.043 | 0.869", "0.40 | 1.78 | 0.172 | 0.528", "0.60 | 2.68 | 0.383 | 0.254", "0.80 | 3.57 | 0.656 | 0.069", "1.00 | 4.46 | (0.921) | 0.000", "1.29 | 5.75 | (1.182) | 0.179", "1.52 | 6.78 | – | 0.633", "1.75 | 7.80 | – | 1.429", "1.98 | 8.81 | – | 2.623"]}, "host_crystal": {"primitive_cell_Å": ["-2.6844 1.5498 4.3704", "-2.6844 -1.5498 -4.3704", "0.0000 -3.0997 4.3704"], "supercell_matrix": [[-1, 1, -1], [-1, 1, 3], [3, 1, -1]], "nearest_image_Å": 13.1, "means_over_directions_in_r²SCAN": {"optical_permittivity": 4.42, "static_permittivity": 27.1, "mean_longitudinal_optical_phonon_meV": 78}, "masses_of_one_band_and_valley_in_HSE06": {"electron": {"density_of_states": 0.57, "harmonic_mean": 0.56}, "hole": {"density_of_states": 2.6, "harmonic_mean": 1.6}}}, "notes_on_the_results": {"notes_with_values_in_HSE06_unless_they_name_another_method": ["The search for starts, in HSE06 or r²SCAN, met a state a little under its own lowest v_Al(0), at this charge or another, in which the host had rearranged further or another defect had formed. That state wasn't taken as a start.", "v_Al(-1) is never the lowest charge (a negative U), by at least 0.07 eV: 0 and -3 are equal at 1.10 eV from the valence band's edge.", "In r²SCAN the search's lowest v_Al(-1) had a net spin of 2 μB, but that method's values here are at HSE06's spin.", "In DD-r²SCAN the carrier changes its orbital on the defect between the minima. The curves keep to one orbital, so barriers beyond that change are less sure."]}, "run_times": ["HSE06 relaxation and search for lower electronic states in our DFT code, 3 runs (159 atoms): 21 to 27 s each on one H100.", "HSE06 in our DFT code: both charges' relaxations, the points of both curves, and the searches for lower electronic states (159 atoms): 180 s on one H100.", "HSE06 relaxation of the perfect supercell, and band edges in the primitive cell, in our DFT code (160 atoms): 13 s on one H100.", "HSE06 electron–phonon couplings with the band edges in our DFT code (159 atoms): 164 s on one H100.", "DD-r²SCAN in our DFT code: both charges' relaxations, the points of both curves, and the searches for lower electronic states (159 atoms): 232 s on one H100.", "DD-r²SCAN relaxation of the perfect supercell, and band edges in the primitive cell, in our DFT code (160 atoms): 14 s on one H100.", "HISS in our DFT code: both charges' relaxations, the points of both curves, and the searches for lower electronic states (159 atoms): 234 s on one H100.", "HISS relaxation of the perfect supercell, and band edges in the primitive cell, in our DFT code (160 atoms): 25 s on one H100.", "r²SCAN in our DFT code: both charges' relaxations, the points of both curves, and the searches for lower electronic states (159 atoms): 952 s on 32 vCPUs (AMD EPYC 9755).", "r²SCAN relaxation of the perfect supercell, and band edges in the primitive cell, in our DFT code (160 atoms): 40 s on 32 vCPUs (Intel Xeon)."]}